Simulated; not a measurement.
{"material": "Pm-3m SrTiO₃(100), distorted by relaxation, on P6₃mc MoN(10-10)", "what": "A dielectric film's permittivity, and the inverse capacitance of its ideal interface, calculated in r²SCAN+rVV10", "check_against_measurements": "The interface capacitance from this method failed its check against measurements, so it is only an ideal, abrupt interface's and shouldn't be taken for a real device's. On six measured capacitors it did worse than guessing, being about 60 m²/F too low for two of amorphous Al₂O₃, for which sapphire stood in, and from 7 too low to 9 too high for the others. The permittivities were far better than guessing, but also missed the bars that were set beforehand: the static one through a few crystals with soft modes, and the electronic one narrowly.", "cell": {"method": "Both lattices are from r²SCAN+rVV10 in VASP, and the electrode is strained to fit the film. This is the pair's smallest fit, whose faces needn't be those that would grow. The learned potential PET-MAD, with D3's dispersion, relaxed 32 placings and chose the endings and how the two lie. r²SCAN+rVV10 in our DFT code then relaxed the stack to 0.01 eV/Å, within any symmetry that it nearly had, and with the electrode's last 3 Å held where that potential left it. The DFT runs have no spin. It wasn't searched for unstable modes, and nothing tests whether the two would react.", "film": {"bulk_lattice_lengths_A": [3.902, 3.902, 3.902], "atoms": 60, "thickness_between_outer_atoms_A": 21.6, "plane_at_the_interface_before_relaxing": "2 Ti and 4 O"}, "electrode": {"bulk_lattice_lengths_A": [5.733, 5.733, 5.637], "atoms": 32, "thickness_between_outer_atoms_A": 9.0, "plane_at_the_interface_before_relaxing": "2 N", "strain_in_the_plane": "−2.1% and −3.8%"}, "shortest_distance_across": "1.99 Å, from the electrode's N to the film's Ti"}, "warnings": ["Some of these results are doubtful; see the notes after them."], "with_frozen_ions": {"method": "r²SCAN+rVV10, with electrons and then holes drawn in by a charged sheet over the film. The ions are frozen.", "program": "our DFT code", "no_value": "The gate changed the filling of the film's own levels by more than our limit, which is 2% of the added carriers, with both electrons and holes. That says nothing of a real stack's leakage, since this functional's gaps are too narrow and the levels may belong to the film's cut faces."}, "bulk_crystal": {"method": "The dielectric response of the film's bulk crystal in r²SCAN+rVV10, along the film's normal, at 0 K and in a fixed cell", "program": "our DFT code", "known_error": "Against measurements, the electronic value was 5% too high on average (41 crystals). The static one was a median of 5% off (43), but up to 60% too high where a mode is soft, and over three times too high in rutile.", "why_null": "The crystal has an unstable mode at 0 K, and so no static permittivity.", "pressure_at_this_lattice_GPa": -0.8, "static_permittivity": null, "electronic_permittivity": 5.65}, "structure": {"about": "As relaxed above. The first 60 atoms are the film's.", "cell_in_the_plane_A": [[3.902, 3.902], [-3.902, 3.902]], "symbols": "Sr O Ti O O Sr O Ti O O Sr O Ti O O Sr O Ti O O Sr O Ti O O Sr O Ti O O Sr O Ti O O Sr O Ti O O Sr O Ti O O Sr O Ti O O Sr O Ti O O Sr O Ti O O N N Mo Mo Mo Mo N N N N Mo Mo Mo Mo N N N N Mo Mo Mo Mo N N N N Mo Mo Mo Mo N N", "positions_A": "-3.96 3.98 38.11; -2.04 5.97 38.32; 1.92 2.01 36.41; -0.04 2.01 36.32; -1.99 3.96 36.43; -3.94 3.96 34.37; -1.93 5.84 34.41; 1.91 2.01 32.47; -0.04 2.01 32.53; -1.99 3.96 32.39; -0.04 0.06 30.51; 1.84 2.10 30.52; 1.91 2.00 28.57; -0.04 2.01 28.49; -1.98 3.97 28.67; -0.04 0.05 26.63; 2.01 1.92 26.63; 1.90 2.00 24.67; -0.03 2.02 24.79; -1.99 3.97 24.57; -0.04 0.05 22.75; 1.80 2.14 22.74; -1.99 5.89 20.78; -0.04 2.02 20.66; -1.99 3.97 20.95; -0.03 7.85 18.85; -1.82 5.74 18.84; 1.86 2.05 16.88; -0.06 2.04 17.15; -2.07 4.00 16.71; -0.02 3.94 38.11; 1.96 5.86 38.32; -1.99 2.01 36.42; -0.04 5.91 36.42; 1.91 3.96 36.31; -0.04 3.96 34.37; 1.85 5.98 34.41; 1.91 5.91 32.48; -0.04 5.91 32.39; 1.91 3.96 32.54; -0.04 3.96 30.51; 1.99 5.83 30.52; 1.91 5.90 28.58; -0.04 5.92 28.66; 1.91 3.97 28.48; -0.04 3.95 26.63; 1.82 6.02 26.63; 1.91 5.89 24.70; -0.03 5.92 24.58; 1.92 3.97 24.80; -0.05 3.95 22.75; 2.03 5.80 22.74; 1.90 5.90 20.82; -0.04 5.91 20.94; 1.92 3.97 20.65; -0.05 3.96 18.88; 1.74 6.10 18.88; -1.92 1.93 17.00; -0.08 6.03 16.71; 1.87 3.99 17.17; -0.91 6.78 6.02; 0.93 1.04 6.00; -2.89 3.07 6.73; -1.09 4.87 6.75; 1.06 2.96 6.84; 2.91 4.82 6.83; 0.94 4.94 7.57; -0.95 2.92 7.56; -3.82 3.83 8.39; -1.88 5.80 8.41; 1.99 3.90 9.13; 0.02 1.93 9.12; -1.91 3.88 9.32; 0.05 5.82 9.34; -1.84 1.87 10.16; 0.10 3.80 10.12; 0.95 1.02 10.91; 2.87 3.00 10.93; -0.93 4.89 11.62; 0.98 6.80 11.64; -0.91 1.00 11.95; 0.97 2.90 11.93; -1.07 3.03 12.64; 0.95 4.94 12.59; -1.80 5.73 13.43; -3.79 3.82 13.54; 0.09 2.03 14.21; 1.89 3.85 14.16; -0.08 5.92 14.69; -1.97 3.99 14.67; 0.03 3.92 14.94; -1.88 1.89 15.01"}, "notes_on_the_results": {"warnings": ["In the film's middle, bonds have changed by 0.05 Å rms and the spacing by −0.3%. So it is no longer quite the named crystal."]}, "run_times": ["structure search with the learned potential PET-MAD and D3 (92 atoms): 255 s on 16 vCPUs (AMD EPYC).", "r²SCAN+rVV10 relaxation of the stack in our DFT code (92 atoms): 700 s on 16 vCPUs (AMD EPYC).", "r²SCAN+rVV10 gating of the stack with frozen ions in our DFT code, 2 runs (92 atoms): 565 to 576 s each on 16 vCPUs (AMD EPYC).", "r²SCAN+rVV10 dielectric response of the bulk crystal in our DFT code (5 atoms): 20 s on 16 vCPUs (AMD EPYC)."]}